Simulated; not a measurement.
{"formula": "Rb2KCrI6", "space_group": "R-3", "property": "relaxed structure and formation energy", "method": {"name": "r²SCAN+U+rVV10 (U = 1 eV on Cr)", "program": "our DFT code", "known_error": "On oxides and halides with a U in our tests, it missed measured formation enthalpies by 0.03 eV per atom and volumes by 2% on average. Its competing phases and elements may have used any of our builds. Put on one zero, their energies agreed within 0.13 meV per atom in nine of ten, but about one magnetic run in fifty ended in another state."}, "notes": ["A learned potential took the relaxation's first steps, and DFT finished it. No distortion of lower symmetry was looked for, except any that an order of spins or orbitals brings, so the crystal may be unstable against one.", "The values with spin–orbit coupling rest on a further run, with no atom moved and the spins started along c. All the others leave it out. In our tests on six compounds, our DFT code and VASP differed by 0.01 eV per atom on average in the coupling's effect on the formation energy.", "The hull is built from a list of measured and predicted phases of these elements, in the same method. Most of those were relaxed by a learned potential and then loosely by DFT, which in a few left the potential's cell as it was.", "The energies of the metals with a U, and of O₂, F₂ and Cl₂, each have a shift that is fitted to measured formation enthalpies.", "The formation energy is relative to bcc Rb, bcc K, Cr's fitted energy and solid I₂.", "Our list of phases has no other structure of this formula, so none was compared.", "In our tests on five chlorides and bromides, the gap in r²SCAN with a U was up to 1.5 eV too narrow.", "With spin–orbit coupling a gap in r²SCAN+U+rVV10 is usually too narrow, so it needn't be nearer the real one than the gap without.", "r²SCAN+U+rVV10 can choose the wrong magnetic order, or give one to a crystal that really has none."], "structure": {"cell": {"a": 8.696, "c": 19.084}, "sites": [["Rb", "6c", 0, 0, 0.2526], ["K", "3a", 0, 0, 0], ["Cr", "3b", 0, 0, 0.5], ["I", "18f", 0.048, 0.4417, 0.2493]], "relaxed_in": "r²SCAN+U+rVV10 (U = 1 eV on Cr)", "before_relaxation": {"source": "a calculated one from the Alexandria database", "space_group": "R-3", "cell": {"a": 8.832, "c": 19.955}, "sites": [["Rb", "6c", 0, 0, 0.2624], ["K", "3a", 0, 0, 0], ["Cr", "3b", 0, 0, 0.5], ["I", "18f", 0.0521, 0.444, 0.2462]]}}, "values": {"formation_energy_eV_per_atom": -1.21, "energy_above_hull_meV_per_atom": 39, "band_gap_eV": 1.4, "gap_is_direct": false, "least_direct_gap_eV": 1.54, "density_g_per_cm3": 4.08, "volume_Å3_per_atom": 41.66, "magnetic_order": "ferromagnetic", "kind_of_order_is_decided_in_this_method": true, "net_moment_μB_per_formula_unit": 3.0, "formation_energy_with_spin_orbit_eV_per_atom": -1.197, "band_gap_with_spin_orbit_eV": 1.19, "dimensions_of_bonding": 3, "is_polar": false, "nearest_neighbours_Å": {"Cr–I": 2.76, "K–I": 3.37, "Rb–I": 3.65}, "neighbours": {"Rb": "9 I (3 at 3.65, 3 at 3.88 and 3 at 4.37 Å) [3 more I at 5.08 Å]", "K": "6 I at 3.37 Å [KI₆ octahedron, angles 81 to 99°]", "Cr": "6 I at 2.76 Å [CrI₆ octahedron]", "I": "1 Cr at 2.76 Å, 1 K at 3.37 Å and 3 Rb (1 at 3.65, 1 at 3.88 and 1 at 4.37 Å)"}, "lowest_mixture_of_other_formulas": [{"formula": "CrI3", "space_group": "P3_112", "share_of_atoms": 0.4, "formation_energy_eV_per_atom": -0.566, "structure_is_from": "the Materials Project"}, {"formula": "RbI", "space_group": "Fm-3m", "share_of_atoms": 0.4, "formation_energy_eV_per_atom": -1.71, "structure_is_from": "the Materials Project"}, {"formula": "KI", "space_group": "Fm-3m", "share_of_atoms": 0.2, "formation_energy_eV_per_atom": -1.693, "structure_is_from": "the Materials Project"}], "energy_above_that_mixture_meV_per_atom": 39}, "notes_on_the_results": {"notes": ["The spins lie 8.1 Å or more apart and hardly couple, so they would be paramagnetic at all but the lowest temperatures.", "Occupations of the d shells' natural orbitals, out of 1 for each spin, with U = 1 eV on Cr: Cr, majority 0.99 × 3, 0.51 × 2 and minority 0.24 × 2, 0.06 × 3.", "The band gap is indirect, from Γ to the zone-boundary point k = (0, 0.5, 1). Both edges of the gap belong to the majority spin. The least direct gap within one spin lies at the zone-boundary point k = (0, 0.5, 1). Here k is in the reciprocal axes of the conventional cell."]}, "run_times": {"relaxation_and_ground_state": ["The learned potential PET-OMat, first guess at the structure, which DFT may not use (10 atoms): 8 s on 4 vCPUs (Intel Xeon).", "Our DFT code, r²SCAN+U+rVV10 single point, 3 runs (10 atoms, spin-polarised): from 16 s (3×3×3 k-mesh) to 26 s (32 k-points, light settings) on 4 vCPUs (Intel Xeon), summing to 61 s.", "Our DFT code, r²SCAN+U+rVV10 single point, 5 runs (spin-polarised, light settings): from 9 s (20 atoms, 16 k-points) to 55 s (40 atoms, 16 k-points) on 16 vCPUs (Intel Xeon), summing to 1.7 min.", "Our DFT code, r²SCAN+U+rVV10 relaxation, 5 runs (spin-polarised): from 7 s (10 atoms, 98 k-points, 2 steps) to 5.1 min (40 atoms, 64 k-points, 2 steps) on 16 vCPUs, summing to 8.8 min.", "Our DFT code, r²SCAN+U+rVV10 single point with band energies, 2 runs (10 atoms, 256 k-points, spin-polarised): 14 s (bands at 43 k-points) and 15 s (bands at 40 k-points) on 16 vCPUs (AMD EPYC).", "Our DFT code, r²SCAN+U+rVV10 single point with band energies (10 atoms, 16 k-points, bands at 12 k-points, spin-polarised): 36 s on 4 vCPUs (Intel Xeon).", "Our DFT code, r²SCAN+U+rVV10+SOC single point with band energies, 2 runs (10 atoms, 16 k-points): 21 s (with a search for the band edges over many further k-points) and 23 s (bands at 12 k-points) on 16 vCPUs (Intel Xeon).", "Together these used 3.3 vCPU-hours."]}}